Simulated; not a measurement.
{"formula": "PtSi3P2", "space_group": "P1", "property": "infrared spectrum", "method": {"name": "r²SCAN, from the harmonic vibrations at Γ and the Born charges", "program": "dft", "known_error": "In our tests of r²SCAN on 200 measured infrared and Raman lines of 41 crystals, half of the frequencies were within 1.6% and nine in ten within 7%, soft ones worst, but no intensity was compared with a measurement."}, "notes": ["By symmetry, the optical modes are 33A, seen in both Raman and infrared spectra.", "Only a few kinds of bond are examined in naming a mode's motion, so it may also stretch others.", "The lines are at their harmonic, transverse frequencies. Stability away from Γ wasn't calculated. Intensities are areas, averaged over directions and for a mole of the formula as it's written. A relative one has the largest as 100. Only the main shares of the kinetic energy are given.", "The values leave out spin–orbit coupling."], "structure": {"cell": {"a": 4.868, "b": 5.502, "c": 8.104, "alpha": 91.51, "beta": 93.48, "gamma": 108.03}, "sites": [["Pt", "1a", 0, 0, 0], ["Pt", "1a", 0.1471, 0.283, 0.442], ["Si", "1a", 0.2045, 0.7375, 0.8379], ["Si", "1a", 0.3245, 0.0389, 0.2457], ["Si", "1a", 0.5012, 0.3092, 0.6743], ["Si", "1a", 0.7083, 0.6155, 0.1107], ["Si", "1a", 0.8134, 0.2471, 0.1961], ["Si", "1a", 0.8156, 0.8932, 0.5152], ["P", "1a", 0.339, 0.403, 0.9203], ["P", "1a", 0.4431, 0.682, 0.3273], ["P", "1a", 0.6423, 0.9778, 0.7593], ["P", "1a", 0.9427, 0.5554, 0.6046]], "relaxed_in": "r²SCAN", "starting_structure": "a calculated one from the Materials Project"}, "values": {"infrared_active_lines": 33, "strongest_line_cm-1": 517, "its_intensity_km_per_mol": 244, "total_intensity_km_per_mol": 1460, "highest_polar_longitudinal_frequency_cm-1": 525, "lines": [{"frequency_cm-1": 114, "symmetry": "A", "relative_intensity": 0, "raman_active": true, "kinetic_energy": "Pt 88%"}, {"frequency_cm-1": 127, "symmetry": "A", "relative_intensity": 0, "raman_active": true, "kinetic_energy": "Pt 92%"}, {"frequency_cm-1": 150, "symmetry": "A", "relative_intensity": 0, "raman_active": true, "kinetic_energy": "Pt 93%"}, {"frequency_cm-1": 170, "symmetry": "A", "relative_intensity": 0, "raman_active": true, "kinetic_energy": "Si 50%, P 38%"}, {"frequency_cm-1": 178, "symmetry": "A", "relative_intensity": 13, "raman_active": true, "kinetic_energy": "Si 36%, P 35%, Pt 29%"}, {"frequency_cm-1": 188, "symmetry": "A", "relative_intensity": 14, "raman_active": true, "kinetic_energy": "Si 39%, P 37%, Pt 24%"}, {"frequency_cm-1": 209, "symmetry": "A", "relative_intensity": 15, "raman_active": true, "kinetic_energy": "Si 50%, P 35%"}, {"frequency_cm-1": 221, "symmetry": "A", "relative_intensity": 1, "raman_active": true, "kinetic_energy": "Si 54%, P 44%"}, {"frequency_cm-1": 229, "symmetry": "A", "relative_intensity": 38, "raman_active": true, "kinetic_energy": "Si 62%, Pt 23%"}, {"frequency_cm-1": 244, "symmetry": "A", "relative_intensity": 1, "raman_active": true, "kinetic_energy": "Si 53%, P 42%"}, {"frequency_cm-1": 250, "symmetry": "A", "relative_intensity": 6, "raman_active": true, "kinetic_energy": "P 48%, Si 42%"}, {"frequency_cm-1": 261, "symmetry": "A", "relative_intensity": 1, "raman_active": true, "kinetic_energy": "P 55%, Si 42%"}, {"frequency_cm-1": 277, "symmetry": "A", "relative_intensity": 4, "raman_active": true, "kinetic_energy": "Si 54%, P 44%"}, {"frequency_cm-1": 285, "symmetry": "A", "relative_intensity": 7, "raman_active": true, "kinetic_energy": "P 49%, Si 47%"}, {"frequency_cm-1": 292, "symmetry": "A", "relative_intensity": 11, "raman_active": true, "kinetic_energy": "Si 68%, P 29%"}, {"frequency_cm-1": 301, "symmetry": "A", "relative_intensity": 3, "raman_active": true, "kinetic_energy": "Si 46%, P 44%"}, {"frequency_cm-1": 318, "symmetry": "A", "relative_intensity": 2, "raman_active": true, "kinetic_energy": "P 55%, Si 41%"}, {"frequency_cm-1": 330, "symmetry": "A", "relative_intensity": 2, "raman_active": true, "kinetic_energy": "Si 96%"}, {"frequency_cm-1": 346, "symmetry": "A", "relative_intensity": 51, "raman_active": true, "kinetic_energy": "Si 87%"}, {"frequency_cm-1": 397, "symmetry": "A", "relative_intensity": 0, "raman_active": true, "kinetic_energy": "Si 58%, P 41%", "motion": "stretches Si–P"}, {"frequency_cm-1": 399, "symmetry": "A", "relative_intensity": 4, "raman_active": true, "kinetic_energy": "Si 63%, P 36%", "motion": "stretches Si–P"}, {"frequency_cm-1": 420, "symmetry": "A", "relative_intensity": 38, "raman_active": true, "kinetic_energy": "Si 56%, P 44%", "motion": "stretches Si–P"}, {"frequency_cm-1": 427, "symmetry": "A", "relative_intensity": 23, "raman_active": true, "kinetic_energy": "Si 56%, P 44%", "motion": "stretches Si–P"}, {"frequency_cm-1": 449, "symmetry": "A", "relative_intensity": 14, "raman_active": true, "kinetic_energy": "Si 59%, P 41%", "motion": "stretches Si–P"}, {"frequency_cm-1": 454, "symmetry": "A", "relative_intensity": 24, "raman_active": true, "kinetic_energy": "Si 83%, P 17%", "motion": "stretches Si–Si"}, {"frequency_cm-1": 457, "symmetry": "A", "relative_intensity": 16, "raman_active": true, "kinetic_energy": "Si 58%, P 42%", "motion": "stretches Si–P"}, {"frequency_cm-1": 472, "symmetry": "A", "relative_intensity": 4, "raman_active": true, "kinetic_energy": "Si 50%, P 49%", "motion": "stretches Si–P"}, {"frequency_cm-1": 474, "symmetry": "A", "relative_intensity": 18, "raman_active": true, "kinetic_energy": "Si 50%, P 49%", "motion": "stretches Si–P"}, {"frequency_cm-1": 480, "symmetry": "A", "relative_intensity": 10, "raman_active": true, "kinetic_energy": "Si 85%", "motion": "stretches Si–Si"}, {"frequency_cm-1": 486, "symmetry": "A", "relative_intensity": 76, "raman_active": true, "kinetic_energy": "Si 54%, P 46%", "motion": "stretches Si–P"}, {"frequency_cm-1": 495, "symmetry": "A", "relative_intensity": 37, "raman_active": true, "kinetic_energy": "Si 54%, P 46%", "motion": "stretches Si–P"}, {"frequency_cm-1": 501, "symmetry": "A", "relative_intensity": 62, "raman_active": true, "kinetic_energy": "Si 50%, P 49%", "motion": "stretches Si–P"}, {"frequency_cm-1": 517, "symmetry": "A", "relative_intensity": 100, "raman_active": true, "kinetic_energy": "Si 67%, P 32%", "motion": "stretches Si–P"}]}, "ground_state": {"method": "r²SCAN", "program": "dft", "energy_above_hull_meV_per_atom": 0, "magnetic_order": "none"}, "notes_on_the_results": {"notes": ["The Born charges, as means over directions and each element's atoms, are −2.83 for Pt, 1.73 for Si and −1.18 for P. A line's dipole needn't follow from the mean Born charges, since their principal values run from −3.36 to −2.28 for Pt, from 0.57 to 2.73 for Si and from −1.88 to −0.69 for P.", "The remaining notes are on the crystal's structure and ground state.", "At its size, the gap in r²SCAN is typically 20 to 40% too narrow, by our tests, and can be under half the real one."]}, "run_times": {"this_property": ["r²SCAN DFPT Γ-point phonons, permittivity and Born charges with their ground state (12 atoms, 120 k-points, further k-points of its own for the field's response): 2.0 min on 16 vCPUs (AMD EPYC)."]}}